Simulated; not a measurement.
{"formula": "Cs2KZn2F7", "space_group": "I4/mmm", "property": "Bader charges", "method": {"name": "r²SCAN, with Bader's analysis of the density", "program": "our DFT code", "known_error": "In our tests on over 100 crystals, our DFT code's and VASP's mean charges of an element differed by 0.01 e in the median, and by about 0.3 e at most, in perchlorates, where our DFT code's match a calculation with all the electrons."}, "notes": ["A Bader charge is not an oxidation state: in a salt it's usually smaller, and in an alloy it also counts how the atoms share the space.", "Our own script averages the atoms' charges, and gives any maximum of the density on a bond between two like atoms of a non-metal or metalloid to those atoms.", "The remaining notes are on the crystal's structure and ground state.", "The gap of a halide in r²SCAN is typically 25 to 35% too narrow, by our tests."], "structure": {"cell": {"a": 4.167, "c": 22.664}, "sites": [["Cs", "4e", 0, 0, 0.1835], ["K", "2a", 0, 0, 0], ["Zn", "4e", 0, 0, 0.4122], ["F", "2b", 0, 0, 0.5], ["F", "4e", 0, 0, 0.3241], ["F", "8g", 0, 0.5, 0.0861]], "relaxed_in": "r²SCAN", "starting_structure": "a calculated one from the Alexandria database"}, "values": {"mean_charges_e": {"Cs": 0.9, "K": 0.9, "Zn": 1.51, "F": -0.82}, "mean_basin_volumes_Å3": {"Cs": 32.3, "K": 17.9, "Zn": 8.6, "F": 13.9}}, "ground_state": {"method": "r²SCAN", "program": "our DFT code", "energy_above_hull_meV_per_atom": 8, "magnetic_order": "none"}, "run_times": {"this_property": ["Our DFT code, r²SCAN single point with Bader charges (12 atoms, 243 k-points): 18 s on 4 vCPUs (Intel Xeon)."]}}